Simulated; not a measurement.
{"molecule": "PH2Et", "what": "The cross section and rate for the ionisation of ethylphosphine by electrons, with its polarisability, in the gas", "formula": "C2H7P", "ligands": {"Et": "ethyl"}, "about": "Each species is calculated as one molecule in vacuum, in its lowest form found. Molecules are chosen to fill series, and some have never been made.", "series": ["The ions of MH2Et, in the gas", "The ions of PH2X, in the gas", "The ions of PHₙEt, in the gas", "The ions of PH₃₋ₙEtₙ, in the gas"], "method": {"structure": "The lowest form found of the neutral, a singlet, from starts that the learned potential OrbMol-v2 proposed. It was relaxed in ωB97X-D3(BJ), in PySCF.", "cross_section": "The binary-encounter-Bethe (BEB) model of Kim and Rudd (Phys. Rev. A 50, 3954), a formula with no fitted constant, on the binding and kinetic energies of Hartree–Fock orbitals from PySCF 2.15.1. Those are in def2-TZVP. The level with the largest share (96%) of the orbital that ωB97X-D3(BJ)'s ion lacks is moved to ωB97M-V's vertical ionisation energy, as is any that lies above that, and the others keep Hartree–Fock's energies, which are often too deep. The rates depend strongly on those levels, so they're rougher than the peak. It's the total over all the ions that a collision gives, but leaves out excitation followed by autoionisation. Orbitals of like energies are listed together. Atoms beyond Ne have that basis uncontracted, and SBKJC core potentials, after Huo and Kim (Chem. Phys. Lett. 319, 576). Ionisation from those cores is left out.", "on_G₀W₀'s_levels": "The same sum, on ωB97X-D3(BJ)'s orbitals in that basis, with their binding energies from PySCF's G₀W₀ (density-fitted, by analytic continuation), and with no level moved. Each estimates a band of the photoelectron spectrum, without spin–orbit coupling, though beyond about 20 eV a real band often breaks up into satellites. Levels that DFT puts deeper than 40 eV only keep DFT's energies, and are marked so. A level's make-up is Löwdin's, in the free atoms' orbitals.", "dipole_and_polarisability": "ωB97M-V without its VV10 term, in PySCF, with all electrons in x2c-TZVPPall and diffuse functions. The polarisability is the electronic part alone, from the dipole in small static fields."}, "checks_against_measurements": ["On 13 measured peak cross sections of main-group molecules (etchants, CO2 and halides of Si, Ga, Ge and Sn), BEB on Hartree–Fock's levels is off by a mean of 1.54 Å² (20.6%), and it misses the limits that were set beforehand (20% in values, 50% in their differences, and 85% of those with the right sign). Its mean signed error is -9.8%, and its largest is 3.71 Å². Its differences between related molecules are 38% off, and 10 of the 11 that are clearly not zero have the right sign. On those 13, BEB on G₀W₀'s levels is off by 22.7%, and misses the limits too. On 7 more (alcohols, oxides of nitrogen and C2H2), which are too few to judge, the two are off by 12.5% and 20.6%, or 16.1% and 19.5% with a rough value for SiMe4.", "The rates, and the cross sections away from the peak, aren't checked.", "On 240 measured photoelectron bands up to 20 eV, of 50 small closed-shell molecules with no metal (matched in order), G₀W₀ is off by a mean of 0.24 eV (1.6%) and at most 1.0 eV, which passes the limit of 3% that was set beforehand. On 58 measured first bands of closed shells, many with heavy atoms, G₀W₀ is off by a mean of 0.15 eV (1.3%) and at most 0.5 eV, which passes the limit of 3% that was set beforehand. Radicals' aren't checked.", "On 16 measured polarisabilities (of hydrides, halides, three metallocenes and OsO4), ωB97M-V is off by a mean of 0.31 Å³ (3.6%), which passes the limit of 6% that was set beforehand, as do its trends. It had no case like this one, so this counts as unchecked."], "vertical_ionisation_energy_eV": {"ωB97M-V": 9.47, "PBE0-D3(BJ)": 9.31, "r²SCAN-D4": 9.24, "B2GP-PLYP-D3(BJ)": 9.38, "CCSD(T)": 9.52}, "Hartree–Fock_orbitals_[binding_eV,kinetic_eV,electrons]": [[9.7, 18.1, 2, "moved to the ionisation energy"], [12.5, 25.5, 2], [13.2, 23.6, 2], [14.1, 22.7, 2], [14.5, 30.1, 2], [15.7, 25.4, 2], [16.9, 22.8, 2], [21.3, 20.5, 2], [24.0, 26.5, 2], [28.3, 32.2, 2], [305.5, 435.9, 4]], "BEB_cross_section_Å²": {"10 eV": 0.107, "12 eV": 0.524, "15 eV": 1.5, "20 eV": 3.79, "30 eV": 7.02, "50 eV": 9.48, "70 eV": 9.84, "100 eV": 9.39, "200 eV": 7.21, "500 eV": 4.11, "1000 eV": 2.46}, "its_peak": {"eV": 68, "Å²": 9.85}, "BEB_rate_coefficient_for_Maxwellian_electrons_m³_per_s": {"kT = 2 eV": {"value": 2.8e-16, "with_the_methods'_highest_and_lowest_ionisation_energies": [2.7e-16, 3.2e-16]}, "kT = 3 eV": {"value": 2.2e-15, "with_the_methods'_highest_and_lowest_ionisation_energies": [2.1e-15, 2.4e-15]}, "kT = 5 eV": {"value": 1.4e-14, "with_the_methods'_highest_and_lowest_ionisation_energies": [1.4e-14, 1.4e-14]}, "kT = 10 eV": {"value": 7.1e-14, "with_the_methods'_highest_and_lowest_ionisation_energies": [7e-14, 7.2e-14]}}, "on_G₀W₀'s_levels": {"G₀W₀_levels_[binding_eV,kinetic_eV,electrons,make-up]": [[9.6, 18.9, 2, "70% P 3p"], [12.0, 26.1, 2, "42% C 2p, 31% H 1s"], [12.7, 25.1, 2, "54% H 1s, 31% C 2p"], [13.5, 22.2, 2, "45% H 1s, 27% C 2p"], [13.7, 30.1, 2, "70% C 2p"], [14.8, 25.8, 2, "60% C 2p, 29% H 1s"], [15.9, 22.8, 2, "59% C 2p, 30% H 1s"], [19.3, 23.1, 2, "36% H 1s, 22% P 3s"], [21.4, 25.5, 2, "30% H 1s, 26% C 2s"], [24.7, 32.3, 2, "56% C 2s, 27% H 1s"], [279.6, 435.5, 4, "99% C 1s", "DFT's"]], "BEB_cross_section_Å²": {"10 eV": 0.0745, "12 eV": 0.47, "15 eV": 1.68, "20 eV": 4.22, "30 eV": 7.78, "50 eV": 10.3, "70 eV": 10.6, "100 eV": 10.1, "200 eV": 7.71, "500 eV": 4.38, "1000 eV": 2.62}, "its_peak": {"eV": 66, "Å²": 10.7}, "BEB_rate_coefficient_for_Maxwellian_electrons_m³_per_s": {"kT = 2 eV": 2.9e-16, "kT = 3 eV": 2.3e-15, "kT = 5 eV": 1.5e-14, "kT = 10 eV": 7.8e-14}, "agreement": "Its first level, at 9.61 eV, is 1% above ωB97M-V's vertical ionisation energy. Its peak is 8% above that on Hartree–Fock's levels, and its rate at kT = 3 eV is 7% above theirs."}, "in_ωB97M-V": {"dipole_moment_D": 1.22, "mean_polarisability_Å³": 8.15}, "atoms_in_ωB97X-D3(BJ)_Å": "P 0.000 0.000 0.000; H 0.241 0.891 -1.076; H 1.326 -0.501 -0.005; C -0.041 -1.769 -2.256; C -0.775 -1.362 -0.983; H 0.972 -2.112 -2.029; H -0.563 -2.577 -2.777; H 0.044 -0.923 -2.943; H -0.877 -2.216 -0.305; H -1.796 -1.038 -1.211", "run_times": ["ωB97X-D3(BJ) relaxations of a neutral species, with its vibrations, and its single points in four functionals and with spin–orbit coupling, and its ions at that structure, its Hartree–Fock orbitals and its dipole in small fields, in PySCF (10 atoms): 275 s on 4 vCPUs (AMD EPYC).", "ωB97X-D3(BJ) single points of a neutral and its cation, with the neutral's Hartree–Fock orbitals and G0W0 levels, in PySCF (10 atoms): 26 s on 4 vCPUs (AMD EPYC)."]}